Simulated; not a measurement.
{"formula": "RbLiV2O6", "space_group": "C2/c", "property": "Bader charges", "method": {"name": "r²SCAN, with Bader's analysis of the density", "program": "our DFT code", "known_error": "In our tests on over 100 crystals, our DFT code's and VASP's mean charges of an element differed by 0.01 e in the median, and by about 0.3 e at most, in perchlorates, where our DFT code's match a calculation with all the electrons."}, "notes": ["Sites are numbered by element in the order of the structure's list, and are given only where an element's atoms differ by 0.05 e or more.", "A Bader charge is not an oxidation state: in a salt it's usually smaller, and in an alloy it also counts how the atoms share the space.", "Our own script averages the atoms' charges, and gives any maximum of the density on a bond between two like atoms of a non-metal or metalloid to those atoms.", "The remaining notes are on the crystal's structure and ground state.", "In a chromate or an alkali metal's vanadate, the gap in r²SCAN can be too wide, as four were by 15 to 23% in our tests."], "values": {"mean_charges_e": {"Rb": 0.89, "Li": 0.91, "V": 2.27, "O": -1.06}, "charges_of_unlike_sites_e": {"O1": -1.01, "O2": -1.05, "O3": -1.11}, "mean_basin_volumes_Å3": {"Rb": 25.8, "Li": 3.2, "V": 7.8, "O": 18.4}}, "structure": {"cell": {"a": 10.037, "b": 11.708, "c": 5.826, "beta": 109.46}, "sites": [["Rb", "4e", 0, 0.1116, 0.25], ["Li", "4e", 0, 0.7739, 0.25], ["V", "8f", 0.1832, 0.4207, 0.1572], ["O", "8f", 0.0893, 0.306, 0.0519], ["O", "8f", 0.1466, 0.1116, 0.756], ["O", "8f", 0.151, 0.4741, 0.424]], "relaxed_in": "r²SCAN", "starting_structure": "a calculated one from the Alexandria database"}, "ground_state": {"method": "r²SCAN", "program": "our DFT code", "energy_above_hull_meV_per_atom": 34, "magnetic_order": "none"}, "notes_on_the_results": {"notes": ["The basins leave out 4% of the cell, where the density is under 0.001 electrons per bohr³."]}, "run_times": {"this_property": ["Our DFT code, r²SCAN single point with Bader charges (20 atoms, 120 k-points): 11 s on 16 vCPUs (Intel Xeon)."]}}